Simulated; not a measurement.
{"formula": "Fe3Sn2", "space_group": "R-3m", "property": "core-level shift in X-ray photoemission", "of": {"line": "Sn 3d", "reference": "white tin, in space group 141"}, "method": {"name": "r²SCAN without spin–orbit coupling, with a core electron lifted to the Fermi level on one atom in a supercell of 40 atoms, and the valence electrons relaxed (ΔSCF). Our own script subtracts the reference crystal's result", "program": "VASP 6.6.1", "known_error": "Our only tests on magnets were ten lines of Fe, Co, Ni, NiO, Co₃Sn₂S₂, CuBi₂O₄ and VN (to which r²SCAN gives moments), of which divalent Cu's lay 1.5 eV below the measured one, and the others from 0.7 below to 0.4 above, while in ionic oxides without moments most lines were about 1 eV too high."}, "notes": ["The sites of Sn are numbered as the structure lists them, and a value without a site is the mean over its atoms.", "A positive shift is a higher binding energy than the reference's. The initial-state part is from the level's depth in the ground state, and the screening part is positive where the hole is screened less well than in the reference. Satellites, vibrations and surfaces are left out.", "The level's depth is from the crystal's own cell, and the screening part from two runs of the supercell with the same settings, with the hole and without. There the hole's atom is a species of its own, and the others may have softer PAW files.", "The reference was calculated at its measured structure.", "The remaining notes are on the crystal's structure and ground state.", "r²SCAN puts the magnetic metals Cr, Fe and Co too low in energy beside many of their compounds, so one that has been made can seem unstable, most of all where that element is among its competing phases. r²SCAN puts grey tin, the reference for Sn, about 0.1 eV per atom too far below white tin, the metal (against the real difference in Mehl et al., arXiv:2010.07168). So a metal's formation energy can be about 0.1 eV too high for each Sn atom, as our fit to measured intermetallics also finds, with a wide scatter. That changes its energy above the hull only where elemental Sn is a competing phase.", "r²SCAN can give a metal moments that are too large, or that the real one lacks, and can choose the wrong order."], "caution": "The crystal's structure or ground state is in some doubt; see the notes after the results.", "values": {"binding_energy_from_the_fermi_level_eV": 484.91, "binding_energy_shift_eV": 0.01, "initial_state_part_eV": -0.12, "screening_part_eV": 0.13, "binding_energy_from_the_fermi_level_by_site_eV": {"Sn1": 484.81, "Sn2": 485.01}, "binding_energy_shift_by_site_eV": {"Sn1": -0.09, "Sn2": 0.12}, "initial_state_part_by_site_eV": {"Sn1": -0.21, "Sn2": -0.03}, "screening_part_by_site_eV": {"Sn1": 0.11, "Sn2": 0.15}, "counted_from": "the Fermi level", "reference_counted_from": "the Fermi level"}, "structure": {"cell": {"a": 5.333, "c": 20.008}, "sites": [["Fe", "18h", 0.1596, 0.8404, 0.4468], ["Sn", "6c", 0, 0, 0.1047], ["Sn", "6c", 0, 0, 0.3303]], "relaxed_in": "r²SCAN", "starting_structure": "a calculated one from the Materials Project"}, "ground_state": {"method": "r²SCAN", "program": "our DFT code", "energy_above_hull_meV_per_atom": 70, "magnetic_order": "ferromagnetic"}, "notes_on_the_results": {"notes": ["The spins were started in the crystal's ferromagnetic order. The reference, white tin, is calculated with no moments allowed, so any shift includes what the moments themselves do.", "The remaining notes are on the crystal's structure and ground state.", "Learned potentials relaxed some other structures of this formula and put them higher, and DFT didn't calculate them, so one may still be lower."]}, "run_times": {"this_property": ["VASP, r²SCAN ground state with its core levels, 2 runs: 51 s (2 atoms, 4,320 k-points) and 8.6 min (10 atoms, 675 k-points, spin-polarised) on 16 vCPUs (AMD EPYC).", "VASP, r²SCAN ΔSCF core-level binding energy from a ground state and a core-hole run, 3 runs: from 2.8 min (32 atoms, 3×3×3 k-mesh) to 17 min (40 atoms, 50 k-points, spin-polarised) on 16 vCPUs (AMD EPYC), summing to 30 min.", "Together these used 10 vCPU-hours.", "Its runs, timed or not, include those on its reference."]}}